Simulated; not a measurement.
{"formula": "Rb4LiPu3O12", "space_group": "I4/m", "property": "relaxed structure and formation energy", "method": {"name": "r²SCAN+U (U = 1 eV on Pu)", "program": "dft", "known_error": "On 18 oxides and halides of Np and Pu in our tests, each left out of the fit of its elements' energies, it missed measured formation enthalpies by 0.04 eV per atom on average, but, partly against estimated enthalpies, it put some halides 0.05 to 0.27 too low."}, "notes": ["A learned potential took the relaxation's first steps, and DFT finished it. No distortion of lower symmetry was looked for, except any that an order of spins or orbitals brings, so the crystal may be unstable against one.", "The values with spin–orbit coupling rest on a further run, with no atom moved and the spins started along c. All the others leave it out.", "The hull is built from a list of measured and predicted phases of these elements, in the same method. Most of those were relaxed by a learned potential and then loosely by DFT, which in a few left the potential's cell as it was.", "The energies of the metals with a U, and of O₂, F₂ and Cl₂, each have a shift that is fitted to measured formation enthalpies.", "The density takes Pu's mass number as 244.", "A label such as Pu1 counts that element's sites, in the structure's order.", "The formation energy is relative to bcc Rb, bcc Li, Pu's fitted energy and O₂'s fitted energy.", "The moments on plutonium are the spins alone, without the orbital moment, which opposes the spin and is usually as large or larger. The real moments on plutonium, and their order, may be quite different, or they may vanish.", "Plutonium has no stable isotope, so this crystal is radioactive.", "The formation energy isn't corrected for spin–orbit coupling.", "In our tests on NpO₂ and PuO₂, the gap in r²SCAN+U was 0.9 to 1.4 eV too narrow (against the measured gaps in McCleskey et al., J. Appl. Phys. 113, 013515, 2013).", "With spin–orbit coupling a gap in r²SCAN+U is usually too narrow, so it needn't be nearer the real one than the gap without.", "r²SCAN+U can choose the wrong magnetic order, or give one to a crystal that really has none.", "With a U, an order of the f orbitals can distort a crystal far more than it really does."], "caution": "Some of these results are doubtful; see the notes after them.", "values": {"formation_energy_eV_per_atom": -2.434, "energy_above_hull_meV_per_atom": 7, "band_gap_eV": 1.23, "density_g_per_cm3": 6.66, "volume_Å3_per_atom": 15.87, "magnetic_order": "ferrimagnetic", "kind_of_order_is_decided_in_this_method": true, "net_moment_μB_per_formula_unit": 3.0, "band_gap_with_spin_orbit_eV": 1.06, "dimensions_of_bonding": 3, "is_polar": false, "nearest_neighbours_Å": {"Pu–O": 1.85, "Li–O": 2.41, "Rb–O": 3.03}, "neighbours": {"Rb": "12 O at 3.03 to 3.06 Å [RbO₁₂ cuboctahedron]", "Li": "6 O (2 at 2.41 and 4 at 2.45 Å) [LiO₆ octahedron]", "Pu1": "6 O (2 at 1.88 and 4 at 2.07 Å) [PuO₆ octahedron, uneven bonds]", "Pu2": "6 O (2 at 1.85, 2 at 2.15 and 2 at 2.23 Å, the nearest two 180° apart) [PuO₆ octahedron, uneven bonds]", "O1 and O4": "2 Pu at 2.07 to 2.23 Å (179 to 180° apart) and 4 Rb at 3.03 to 3.05 Å", "O2 and O3": "1 Pu at 1.85 to 1.88 Å, 1 Li at 2.41 to 2.45 Å and 4 Rb at 3.04 to 3.06 Å"}, "shortest_distances_of_other_pairs_Å": {"Rb–Li": 3.72, "Rb–Pu": 3.72}, "lowest_mixture_of_other_formulas": [{"formula": "Rb2Pu2O7", "space_group": "P-1", "share_of_atoms": 0.513, "formation_energy_eV_per_atom": -2.572, "structure_is_by_analogy": true}, {"formula": "Rb2PuO4", "space_group": "I4/mmm", "share_of_atoms": 0.327, "formation_energy_eV_per_atom": -2.441, "structure_is_from": "the Materials Project"}, {"formula": "Li5PuO6", "space_group": "C2/m", "share_of_atoms": 0.12, "formation_energy_eV_per_atom": -2.348, "structure_is_from": "Alexandria"}, {"formula": "RbO2", "space_group": "I4/mmm", "share_of_atoms": 0.04, "formation_energy_eV_per_atom": -1.022, "structure_is_from": "the Materials Project"}], "energy_above_that_mixture_meV_per_atom": 7}, "structure": {"cell": {"a": 8.6, "c": 8.584}, "sites": [["Rb", "8f", 0.25, 0.25, 0.25], ["Li", "2a", 0, 0, 0], ["Pu", "2b", 0, 0, 0.5], ["Pu", "4c", 0, 0.5, 0], ["O", "4d", 0, 0.5, 0.25], ["O", "4e", 0, 0, 0.281], ["O", "8h", 0.002, 0.2844, 0], ["O", "8h", 0.2592, 0.4978, 0]], "relaxed_in": "r²SCAN+U (U = 1 eV on Pu)", "before_relaxation": {"source": "a calculated one from the Alexandria database", "space_group": "Im-3m", "cell": {"a": 8.654}, "sites": [["Rb", "8c", 0.25, 0.25, 0.25], ["Li", "2a", 0, 0, 0], ["Pu", "6b", 0, 0.5, 0.5], ["O", "12d", 0.25, 0, 0.5], ["O", "12e", 0.2815, 0, 0]]}}, "notes_on_the_results": {"notes": ["The crystal's structure is within 0.1 Å of space group I4/mmm.", "The crystal's relaxation began in space group Im-3m with 20 atoms in the primitive cell, and didn't keep that symmetry.", "Through its 6 O, Li shares corners with 6 Pu. Through its 6 O, each Pu shares corners with 2 Li and 4 Pu (Pu–O–Pu 179 to 180°). That count leaves out Rb.", "No other structure of this formula was found to lie lower.", "Occupations of the f shells' natural orbitals, out of 1 for each spin, with U = 1 eV on Pu: Pu2, majority 0.99, 0.98, 0.61, 0.32, 0.30, 0.25, 0.18 and minority 0.46, 0.24, 0.21, 0.15, 0.14, 0.07, 0.00; Pu1, majority 0.99, 0.59, 0.44 × 2, 0.25 × 2, 0.19 and minority 0.49, 0.30 × 2, 0.23 × 2, 0.19, 0.00. These 5f orbitals are found without spin–orbit coupling, which would mix them, so the real states are combinations of them.", "The electrons with a U may settle in several states, and this is the lowest that a search found in this cell. The orbitals with a U have less symmetry than the starting structure, and the atoms were free to follow.", "Whether the band gap is direct is left open, since the calculated cell is nearly 4 copies of a smaller one, whose bands it folds together."]}, "run_times": {"relaxation_and_ground_state": ["The learned potential PET-OMat, first guess at the structure, which DFT may not use (20 atoms): 8 s on 4 vCPUs (AMD EPYC).", "r²SCAN+U single point, 7 runs (20 atoms, 3×3×3 k-mesh): from 25 s to 1.9 min (both of those: spin-polarised) on 4 vCPUs, summing to 5.3 min.", "r²SCAN+U single point, 12 runs (spin-polarised): from 9 s (20 atoms, 3×3×3 k-mesh, light settings) to 2.1 min (80 atoms, 12 k-points, light settings) on 16 vCPUs, summing to 7.6 min.", "r²SCAN+U search for the lowest filling of the orbitals, 3 runs (20 atoms, 2×2×2 k-mesh, spin-polarised, light settings): 34 s to 9.3 min each on 4 vCPUs, summing to 14 min.", "r²SCAN+U relaxation, 8 runs (spin-polarised): from 57 s (20 atoms, 5×5×5 k-mesh, 2 steps) to 14 min (20 atoms, 4×4×4 k-mesh, 10 steps) on 16 vCPUs, summing to 36 min.", "r²SCAN+U single point with band energies, 3 runs (20 atoms, spin-polarised): from 15 s (3×3×3 k-mesh, bands at 16 k-points) to 92 s (150 k-points, bands at 46 k-points) on 16 vCPUs (Intel Xeon), summing to 3.2 min.", "r²SCAN+U+SOC single point with band energies, 2 runs (20 atoms, 3×3×3 k-mesh): 3.2 min (bands at 16 k-points) and 23 min (with a search for the band edges over many further k-points) on 16 vCPUs (Intel Xeon).", "Together these used 21 vCPU-hours."]}}